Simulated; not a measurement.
{"material": "amorphous SiO₂/largely crystalline HfO₂ with an oxide layer of 75% Ge and 25% B", "family": "dipole layers between amorphous silica and largely crystalline hafnia", "design": {"dopant": "Ge", "codopant": "B", "share": 25}, "added_cations_1e14_per_cm2": {"B": 1.81, "Ge": 5.44}, "method": "Learned potentials made this structure. NEP89 quenched the two films, and PET-MAD relaxed them, and then, with every mass set to 25 u, melted the middle of the stack at 5000 K, held it at 3200 K for 4.5 ps, cooled it to 1400 K in 9 ps and then to 100 K, and relaxed it. r²SCAN at 500 eV (PAW, Γ point, dipole correction) then relaxed it for up to 12 steps, towards 0.12 eV/Å. Atoms tagged 0 stayed where the potentials put them, and those tagged 2 moved as one body. The undoped stacks' and crystalline oxides' values were calculated beforehand in the DFT code, with the same PAW files. A threshold shift is the vacuum step of a blank, which is the same stack with a layer of HfO₂, less this stack's.", "check_against_measurements": "This method missed its check: for six elements, differences between mean shifts were 0.32 V off, where 0.25 was allowed and predicting no change gives 0.44. That supports a large change's direction, and not its size. The other quantities are unchecked. No measured shift was compared for B. No measured shift was compared for Ge.", "limits": "There is no silicon channel, gate metal or fixed charge, and the layer was put at the interface by hand. The potentials have no explicit long-range electrostatics. PET-MAD's energies favour large dipoles more than r²SCAN's do, so it probably exaggerates differences between layers. The slab's free faces can set its gap. The melt's height is fixed by an assumed volume for each oxide, which the added thickness mostly repeats.", "note": "This is one small glass. Its step scatters from glass to glass by 0.6 to 1.2 V, depending on the layer, so only the mean of many is a prediction. A state's shares are as the DFT code divides it among the atoms, and another division would give other shares.", "zero_of_the_shifts": "The blank only adds HfO₂ to HfO₂, which should shift nothing, yet its vacuum step lies 0.26 ± 0.05 V from that of the stack with no layer, for an unknown cause. So the zero of these shifts is unsure by about that much, and those from the blank were mostly more negative than the measured ones. This layer's mean shift is negative from the blank and positive from the stack with no layer, so the calculation doesn't show which way it moves a threshold.", "threshold_shift_of_all_cells_V": {"mean": -0.161, "standard_error": 0.087, "cells": 124, "mean_from_the_stack_with_no_layer": 0.099}, "r2SCAN": {"vacuum_step_hafnia_less_silica_eV": -1.514, "slab_gap_eV": 4.222, "highest_filled_state_shares": {"Si": 0.0, "O": 0.95, "Hf": 0.05, "Ge": 0.0, "B": 0.0}, "lowest_empty_state_shares": {"Si": 0.04, "O": 0.55, "Hf": 0.19, "Ge": 0.22, "B": 0.0}, "threshold_shift_V": -0.418, "largest_force_left_eV_per_angstrom": 0.076, "dopants": {"B": {"effective_coordination_number": 2.92, "oxygen_bond_angstrom": 1.363, "share_of_its_oxygens_on_Si": 0.4, "share_of_its_oxygens_on_Hf": 0.4}, "Ge": {"effective_coordination_number": 4.09, "oxygen_bond_angstrom": 1.762, "share_of_its_oxygens_on_Si": 0.58, "share_of_its_oxygens_on_Hf": 0.42}}, "Si_O_Si_bridges": 37, "oxygens_on_one_Si": 22, "O_O_bonds": 0}, "structure_from_the_learned_potentials": {"cell_angstrom": [10.5, 10.5, 29.0], "elements": "Si O O O O Si Si O O O Si O Si O O Si Si O Si Si O O O O O O O Si O O Si O O O O O O O Si O Si Si O O Si O Si O O O O Si O O O O Si O O O Si O O Si O O Si O O Si Si Si O Hf Hf O O O O O O O O Hf O Hf O O O O O Hf O Hf O Hf O O O O O Hf Hf O O Hf Hf O O O O O Hf Hf O O O O Hf Hf O O O O Hf Hf O O O O Hf Hf O O Hf Hf O Hf Hf O O O Hf O Ge O O O B O B O O O O O Ge O O Ge Ge Ge Ge O O O O", "tags": "00000101101101110010101010110010110000110110010101101101111000011010010022122212111111222121212112212111221211122211112212211211122222211221221111111111111111111111111", "positions_angstrom": [[2.89, 8.423, 5.809], [7.888, 6.806, 6.157], [8.286, 2.009, 7.135], [9.665, 8.575, 5.661], [4.387, 8.602, 5.234], [6.744, 2.656, 13.267], [6.776, 9.222, 8.69], [4.17, 3.569, 9.646], [5.476, 1.902, 13.945], [8.072, 8.752, 7.827], [5.41, 5.991, 16.727], [9.881, 7.661, 9.863], [1.938, 3.24, 6.876], [7.075, 10.432, 9.83], [9.448, 6.609, 13.727], [9.306, 6.124, 9.838], [1.843, 8.073, 8.35], [3.144, 2.26, 6.396], [7.979, 7.25, 13.889], [1.388, 6.0, 6.351], [7.479, 1.555, 12.271], [4.971, 0.527, 5.644], [10.338, 2.231, 11.085], [1.742, 9.541, 5.452], [10.335, 5.061, 10.428], [8.966, 5.626, 8.345], [7.959, 6.121, 10.714], [8.503, 3.625, 15.759], [0.643, 9.047, 7.809], [0.4, 2.81, 6.572], [0.526, 1.136, 10.095], [2.182, 4.626, 6.113], [5.547, 6.523, 11.601], [6.8, 6.14, 14.056], [7.006, 9.18, 5.399], [5.868, 2.868, 6.088], [1.496, 6.551, 7.882], [10.315, 5.756, 6.053], [2.113, 10.029, 14.533], [6.457, 8.058, 9.787], [8.16, 8.385, 6.232], [6.536, 0.69, 11.202], [5.744, 1.933, 10.57], [10.125, 0.452, 6.181], [8.85, 5.644, 6.722], [2.138, 1.501, 10.013], [0.329, 9.528, 6.271], [1.962, 8.283, 9.92], [4.987, 1.571, 8.147], [6.081, 3.933, 12.523], [0.643, 7.73, 12.039], [9.874, 1.693, 7.153], [0.255, 10.128, 10.672], [5.588, 10.262, 12.207], [2.157, 7.042, 5.374], [7.574, 8.033, 12.464], [6.896, 7.267, 11.136], [2.002, 2.264, 16.557], [5.229, 8.754, 20.087], [5.635, 9.435, 7.564], [4.702, 1.822, 6.555], [6.578, 3.609, 8.45], [3.113, 8.473, 7.426], [0.507, 8.529, 10.64], [8.011, 7.904, 15.413], [1.97, 3.516, 8.461], [2.65, 3.073, 9.842], [10.328, 1.296, 8.638], [8.047, 4.34, 6.258], [5.447, 2.708, 9.214], [7.188, 3.207, 6.98], [5.518, 9.542, 5.95], [3.534, 2.095, 21.939], [0.033, 0.624, 23.332], [0.154, 9.629, 19.594], [7.029, 2.094, 21.943], [5.278, 4.582, 23.709], [5.284, 7.023, 23.759], [5.275, 5.852, 19.975], [5.285, 9.831, 23.705], [7.766, 3.171, 14.41], [2.117, 9.038, 13.247], [8.7, 3.49, 20.039], [0.121, 5.37, 14.695], [4.077, 5.507, 17.586], [0.096, 4.757, 19.641], [0.03, 4.622, 21.752], [0.028, 7.346, 21.946], [0.038, 9.874, 21.747], [8.77, 8.859, 20.1], [1.786, 9.829, 23.703], [3.419, 9.411, 19.209], [3.531, 4.623, 21.753], [3.485, 4.978, 19.58], [0.031, 2.097, 21.945], [6.947, 4.939, 19.575], [2.868, 8.056, 17.807], [3.532, 7.344, 21.949], [8.779, 4.582, 23.707], [7.498, 8.546, 17.753], [7.036, 7.342, 21.94], [9.002, 2.079, 18.497], [8.812, 6.947, 17.184], [2.349, 4.827, 15.029], [1.786, 1.77, 23.755], [3.534, 0.624, 23.33], [1.788, 1.939, 18.652], [8.777, 7.026, 23.766], [1.799, 8.648, 20.191], [7.271, 0.958, 18.989], [7.869, 3.068, 17.114], [3.538, 9.868, 21.748], [7.032, 5.876, 23.336], [8.78, 3.212, 22.234], [5.782, 3.293, 19.622], [1.498, 9.168, 15.734], [10.122, 3.264, 15.423], [6.79, 5.854, 17.618], [7.03, 0.626, 23.334], [8.781, 8.462, 22.231], [9.882, 1.044, 16.886], [1.779, 4.578, 23.707], [8.785, 9.835, 23.699], [5.213, 4.85, 15.581], [3.682, 3.751, 16.384], [1.781, 8.46, 22.231], [10.301, 8.401, 17.943], [4.977, 2.285, 16.579], [10.403, 1.102, 19.563], [5.279, 1.775, 23.762], [5.28, 3.214, 22.234], [5.284, 8.46, 22.232], [1.775, 7.021, 23.761], [7.032, 9.872, 21.751], [0.027, 5.874, 23.337], [6.968, 9.536, 19.507], [1.759, 3.339, 20.195], [1.782, 3.212, 22.232], [3.528, 5.874, 23.339], [1.732, 6.707, 13.861], [8.779, 1.775, 23.761], [7.033, 4.62, 21.752], [5.342, 1.725, 18.37], [1.714, 10.402, 18.396], [0.501, 1.74, 15.773], [3.389, 3.32, 18.358], [8.837, 5.223, 15.904], [3.653, 0.005, 14.623], [2.766, 5.753, 14.107], [0.407, 6.616, 16.417], [1.524, 7.843, 13.034], [1.096, 0.818, 14.395], [3.741, 0.963, 19.252], [8.982, 5.898, 18.965], [5.256, 7.531, 16.231], [0.237, 4.215, 13.124], [5.239, 0.186, 13.916], [1.728, 5.852, 19.409], [0.158, 3.36, 18.217], [0.429, 3.837, 11.488], [5.56, 5.515, 13.02], [6.243, 8.954, 16.498], [1.318, 8.037, 17.042], [6.338, 9.911, 15.033], [5.423, 10.005, 17.785], [3.885, 5.823, 13.409], [2.147, 3.867, 11.147]]}, "structure_after_r2SCAN": {"cell_angstrom": [10.5, 10.5, 29.0], "elements": "Si O O O O Si Si O O O Si O Si O O Si Si O Si Si O O O O O O O Si O O Si O O O O O O O Si O Si Si O O Si O Si O O O O Si O O O O Si O O O Si O O Si O O Si O O Si Si Si O Hf Hf O O O O O O O O Hf O Hf O O O O O Hf O Hf O Hf O O O O O Hf Hf O O Hf Hf O O O O O Hf Hf O O O O Hf Hf O O O O Hf Hf O O O O Hf Hf O O Hf Hf O Hf Hf O O O Hf O Ge O O O B O B O O O O O Ge O O Ge Ge Ge Ge O O O O", "tags": "00000101101101110010101010110010110000110110010101101101111000011010010022122212111111222121212112212111221211122211112212211211122222211221221111111111111111111111111", "positions_angstrom": [[2.89, 8.423, 5.809], [7.888, 6.806, 6.157], [8.286, 2.009, 7.135], [9.665, 8.575, 5.661], [4.387, 8.602, 5.234], [6.702, 2.562, 13.232], [6.776, 9.222, 8.69], [4.167, 3.554, 9.664], [5.373, 1.835, 13.822], [8.072, 8.752, 7.827], [5.428, 5.801, 16.595], [9.841, 7.692, 9.832], [1.938, 3.24, 6.876], [7.083, 10.417, 9.812], [9.453, 6.641, 13.782], [9.308, 6.144, 9.821], [1.843, 8.073, 8.35], [3.144, 2.26, 6.396], [7.958, 7.223, 13.839], [1.388, 6.0, 6.351], [7.456, 1.45, 12.269], [4.971, 0.527, 5.644], [10.298, 2.232, 11.036], [1.742, 9.541, 5.452], [10.389, 5.113, 10.377], [8.966, 5.626, 8.345], [7.978, 6.101, 10.716], [8.494, 3.493, 15.711], [0.643, 9.047, 7.809], [0.4, 2.81, 6.572], [0.52, 1.128, 10.086], [2.182, 4.626, 6.113], [5.559, 6.454, 11.579], [6.83, 6.068, 13.998], [7.006, 9.18, 5.399], [5.868, 2.868, 6.088], [1.496, 6.551, 7.882], [10.315, 5.756, 6.053], [2.089, 9.892, 14.411], [6.46, 8.039, 9.772], [8.16, 8.385, 6.232], [6.506, 0.642, 11.175], [5.758, 1.918, 10.557], [10.125, 0.452, 6.181], [8.85, 5.644, 6.722], [2.13, 1.496, 10.018], [0.329, 9.528, 6.271], [1.936, 8.274, 9.924], [4.987, 1.571, 8.147], [6.13, 3.873, 12.479], [0.56, 7.725, 12.022], [9.874, 1.693, 7.153], [0.247, 10.132, 10.677], [5.521, 10.204, 12.12], [2.157, 7.042, 5.374], [7.556, 8.012, 12.434], [6.884, 7.231, 11.112], [1.996, 2.059, 16.378], [5.271, 8.535, 19.948], [5.635, 9.435, 7.564], [4.702, 1.822, 6.555], [6.578, 3.609, 8.45], [3.113, 8.473, 7.426], [0.474, 8.532, 10.623], [7.917, 7.889, 15.37], [1.97, 3.516, 8.461], [2.646, 3.066, 9.844], [10.328, 1.296, 8.638], [8.047, 4.34, 6.258], [5.449, 2.706, 9.214], [7.188, 3.207, 6.98], [5.518, 9.542, 5.95], [3.585, 1.851, 21.806], [0.084, 0.381, 23.199], [0.198, 9.416, 19.49], [7.08, 1.851, 21.81], [5.329, 4.338, 23.576], [5.335, 6.78, 23.626], [5.316, 5.598, 19.855], [5.336, 9.588, 23.572], [7.693, 3.002, 14.424], [2.219, 8.859, 13.166], [8.753, 3.266, 19.922], [0.096, 5.269, 14.615], [4.12, 5.261, 17.454], [0.157, 4.521, 19.519], [0.081, 4.379, 21.618], [0.079, 7.102, 21.813], [0.09, 9.63, 21.614], [8.82, 8.632, 19.98], [1.837, 9.585, 23.57], [3.472, 9.19, 19.068], [3.582, 4.38, 21.62], [3.534, 4.702, 19.445], [0.082, 1.854, 21.812], [6.959, 4.674, 19.431], [2.905, 7.866, 17.638], [3.582, 7.1, 21.816], [8.83, 4.338, 23.574], [7.533, 8.285, 17.701], [7.087, 7.098, 21.807], [9.03, 1.859, 18.392], [8.852, 6.754, 17.16], [2.332, 4.657, 14.879], [1.836, 1.527, 23.622], [3.585, 0.381, 23.197], [1.818, 1.718, 18.48], [8.828, 6.783, 23.633], [1.855, 8.428, 20.053], [7.328, 0.749, 18.88], [7.894, 2.975, 17.103], [3.588, 9.625, 21.615], [7.083, 5.632, 23.203], [8.831, 2.968, 22.101], [5.768, 3.05, 19.499], [1.446, 9.024, 15.598], [10.099, 3.123, 15.328], [6.799, 5.63, 17.494], [7.081, 0.383, 23.201], [8.832, 8.218, 22.098], [9.875, 0.876, 16.744], [1.83, 4.335, 23.574], [8.836, 9.591, 23.566], [5.205, 4.7, 15.401], [3.702, 3.541, 16.217], [1.832, 8.216, 22.098], [10.332, 8.236, 17.824], [5.034, 2.116, 16.44], [10.431, 0.882, 19.425], [5.33, 1.532, 23.628], [5.332, 2.97, 22.101], [5.335, 8.216, 22.099], [1.826, 6.777, 23.628], [7.083, 9.628, 21.618], [0.078, 5.631, 23.204], [7.013, 9.322, 19.389], [1.814, 3.092, 20.057], [1.833, 2.969, 22.098], [3.58, 5.63, 23.206], [1.706, 6.55, 13.72], [8.83, 1.531, 23.628], [7.084, 4.376, 21.619], [5.398, 1.467, 18.197], [1.751, 10.186, 18.269], [0.47, 1.581, 15.61], [3.387, 3.088, 18.175], [8.829, 5.094, 15.813], [3.592, -0.05, 14.55], [2.747, 5.602, 13.981], [0.446, 6.435, 16.349], [1.519, 7.723, 12.953], [1.028, 0.643, 14.227], [3.796, 0.732, 19.087], [9.036, 5.686, 18.86], [5.284, 7.35, 16.138], [0.054, 4.168, 13.026], [5.175, 0.106, 13.834], [1.79, 5.603, 19.289], [0.201, 3.145, 18.09], [0.391, 3.834, 11.409], [5.566, 5.431, 12.997], [6.374, 8.726, 16.311], [1.344, 7.887, 16.91], [6.281, 9.801, 14.902], [5.542, 9.806, 17.629], [3.873, 5.723, 13.301], [2.119, 3.853, 11.149]]}, "run_times": ["melt and quench of 2 cells with the learned potential PET-MAD, 64 runs (167 atoms): 2,628 to 5,734 s each on 4 vCPUs (AMD EPYC, Intel Xeon).", "r²SCAN relaxation, 127 runs (167 atoms): 89 to 947 s each on 16 vCPUs (AMD EPYC, Intel Xeon).", "HSE06 single point, 4 runs (167 atoms): 550 to 1,149 s each on 16 vCPUs (AMD EPYC, Intel Xeon)."]}